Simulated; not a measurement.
{"formula": "Zn4Ni5Te3O18", "space_group": "C2/c", "property": "Bader charges", "method": {"name": "r²SCAN+U (U = 2.4 eV on Ni), with Bader's analysis of the density", "program": "our DFT code", "known_error": "In our tests on over 100 crystals, our DFT code's and VASP's mean charges of an element differed by 0.01 e in the median, and by about 0.3 e at most, in perchlorates, where our DFT code's match a calculation with all the electrons."}, "notes": ["A Bader charge is not an oxidation state: in a salt it's usually smaller, and in an alloy it also counts how the atoms share the space.", "Our own script averages the atoms' charges, and gives any maximum of the density on a bond between two like atoms of a non-metal or metalloid to those atoms.", "The values leave out spin–orbit coupling.", "The remaining notes are on the crystal's structure and ground state.", "In our tests on oxides of divalent Mn or Ni, the gap in r²SCAN with a U was mostly too narrow, by up to 1.8 eV.", "r²SCAN+U can choose the wrong magnetic order, or give one to a crystal that really has none."], "caution": "The crystal's structure or ground state is in some doubt; see the notes after the results.", "values": {"mean_charges_e": {"Zn": 1.37, "Ni": 1.36, "Te": 3.4, "O": -1.25}, "mean_basin_volumes_Å3": {"Zn": 9.8, "Ni": 9.0, "Te": 8.6, "O": 12.1}}, "structure": {"cell": {"a": 14.633, "b": 8.781, "c": 10.264, "beta": 94.91}, "sites": [["Zn", "8f", 0.0191, 0.3444, 0.0446], ["Zn", "8f", 0.2002, 0.1441, 0.9246], ["Ni", "4e", 0, 0.821, 0.25], ["Ni", "8f", 0.1494, 0.1552, 0.2676], ["Ni", "8f", 0.1657, 0.3093, 0.5488], ["Te", "4a", 0, 0, 0], ["Te", "8f", 0.1619, 0.4974, 0.798], ["O", "8f", 0.0717, 0.0054, 0.6642], ["O", "8f", 0.0702, 0.1684, 0.9345], ["O", "8f", 0.0776, 0.1611, 0.437], ["O", "8f", 0.0876, 0.4917, 0.4464], ["O", "8f", 0.0938, 0.3474, 0.2045], ["O", "8f", 0.0951, 0.3388, 0.7058], ["O", "8f", 0.2282, 0.3307, 0.3795], ["O", "8f", 0.2472, 0.35, 0.8868], ["O", "8f", 0.246, 0.479, 0.6585]], "relaxed_in": "r²SCAN+U (U = 2.4 eV on Ni)", "starting_structure": "a calculated one from the Materials Project"}, "ground_state": {"method": "r²SCAN+U", "program": "our DFT code", "energy_above_hull_meV_per_atom": 6, "magnetic_order": "antiferromagnetic", "kind_of_order_is_decided_in_this_method": false}, "notes_on_the_results": {"notes": ["The remaining notes are on the crystal's structure and ground state.", "The magnetic order is undecided, since the lowest states are too close to rank with confidence.", "The gap depends on the order: in r²SCAN+U and on the same k-points, another state, with a net moment of 2.0 μB per formula unit, has a gap that is 0.06 eV narrower."]}, "run_times": {"this_property": ["Our DFT code, r²SCAN+U single point with Bader charges (60 atoms, 72 k-points, spin-polarised): 20 min on 16 vCPUs (Intel Xeon)."]}}